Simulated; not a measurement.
{"formula": "GeO", "space_group": "Pca2_1", "property": "refractive index and optical absorption", "method": {"name": "r²SCAN+rVV10 by independent particles, moved to HSE06's gap, without excitons, local fields, phonons or spin–orbit coupling", "program": "dft", "known_error": "In our tests on 54 crystals with direct gaps over 1.2 eV, it missed the refractive index measured below the gap by 3% on average, while Abbe numbers were about a quarter too high, and absorption near the edge was often only half the measured."}, "notes": ["Local fields would lower the index and the absorption most for light polarised perpendicular to its layers. In our tests on four layered semiconductors, that index less the one within the layers was 0.2 to 0.6 too high, so a large birefringence may be half the real one, and a small one many times too small or of the wrong sign.", "The onsets share the error of HSE06's gap. In our tests on 31 oxides and halides of Zn, Cd, Ga, In, Ge, Sn or Sb, HSE06's gap was nearly always narrower than the measured one, by 0.55 eV on average.", "The remaining notes are on the crystal's structure and ground state.", "The gap in r²SCAN+rVV10 is typically 20 to 30% too narrow, by our tests."], "structure": {"cell": {"a": 5.054, "b": 5.268, "c": 4.739}, "sites": [["Ge", "4a", 0.0372, 0.22, 0], ["O", "4a", 0.1232, 0.0951, 0.369]], "relaxed_in": "r²SCAN+rVV10", "starting_structure": "a guess, made by putting other elements into another crystal's structure, and relaxing or resizing it with learned potentials"}, "values": {"refractive_index_at_long_wavelengths": 2.24, "electronic_permittivity": 5.01, "refractive_index_at_589_nm": 2.36, "refractive_index_at_589_nm_by_polarisation": {"along a": 2.37, "along b": 2.35, "along c": 2.36}, "birefringence_at_long_wavelengths": 0.024, "birefringence_at_589_nm": 0.018, "abbe_number": 13, "onset_of_direct_absorption_at_1_per_μm_eV": 2.88, "onset_above_band_gap_eV": 0.17, "onset_of_direct_absorption_at_10_per_μm_eV": 4.23, "direct_absorption_at_589_nm_per_μm": 0, "efficiency_of_an_ideal_solar_cell_0.5_μm_thick_by_direct_absorption_percent": 5.2}, "measured": ["Measured on GeO (amorphous): refractive index 1.78."], "ground_state": {"method": "r²SCAN+rVV10", "program": "dft", "energy_above_hull_meV_per_atom": 170, "magnetic_order": "none"}, "notes_on_the_results": {"notes": ["Every transition is moved up by 0.54 eV, which makes the least direct gap 2.80 eV, as in HSE06. The band gap in HSE06 is 2.71 eV, and without phonons nothing is absorbed between the two.", "The transition across r²SCAN+rVV10's least direct gap, at Γ, is weak: its Kane energy 2|p|²/m is 0.14 eV, as a mean over polarisations (0.00 along a, 0.00 along b and 0.43 along c). The first transition at that point whose mean Kane energy is 1 eV or more lies 1.65 eV higher.", "Some polarisation reaches 1 per μm at 2.84 eV, and at 3.71 eV all of them do, a spread of 0.87 eV. By axis, it is first reached at 3.69 eV along a, 2.84 eV along b and 2.90 eV along c.", "Up to 10 eV, the mean ε₂, smoothed, has a peak of 11 at 4.7 eV.", "Sunlight (AM1.5G) offers 3.9 mA/cm² above the band gap of 2.71 eV, of which a film 500 nm thick on a mirror, with no reflection at its front, absorbs 2.4. With only the radiative loss of a perfect absorber with that gap, a film's efficiency would be 5.2%."]}, "run_times": {"this_property": ["HSE06 single point with band energies (8 atoms, 5×5×5 k-mesh, bands at 2 k-points): 46 s on 16 vCPUs (AMD EPYC).", "r²SCAN+rVV10 single point with independent-particle optics, 2 runs (8 atoms, 128 k-points): 20 s (1 k-point for the optics, 13 empty bands) and 1.9 min (27 empty bands) on 4 vCPUs.", "Together these used 21 vCPU-minutes."]}}